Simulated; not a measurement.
{"formula": "AgInTe2", "space_group": "P-4m2", "property": "Bader charges", "method": {"name": "r²SCAN+rVV10, with Bader's analysis of the density", "program": "our DFT code", "known_error": "In our tests on over 100 crystals, our DFT code's and VASP's mean charges of an element differed by 0.01 e in the median, and by about 0.3 e at most, in perchlorates, where our DFT code's match a calculation with all the electrons."}, "notes": ["A Bader charge is not an oxidation state: in a salt it's usually smaller, and in an alloy it also counts how the atoms share the space.", "Our own script averages the atoms' charges, and gives any maximum of the density on a bond between two like atoms of a non-metal or metalloid to those atoms.", "The values leave out spin–orbit coupling.", "The remaining notes are on the crystal's structure and ground state.", "The ground state's two gaps alone don't show whether spin–orbit coupling has inverted the bands.", "r²SCAN+rVV10 puts Cu's and Ag's filled d levels too high, so such a compound's gap is typically 0.6 to 1.1 eV too narrow, and can close.", "With spin–orbit coupling a gap in r²SCAN+rVV10 is usually too narrow, unless the bands are inverted, so it needn't be nearer the real one than the gap without."], "structure": {"cell": {"a": 4.518, "c": 6.544}, "sites": [["Ag", "1a", 0, 0, 0], ["In", "1c", 0.5, 0.5, 0.5], ["Te", "2g", 0, 0.5, 0.2431]], "relaxed_in": "r²SCAN+rVV10", "starting_structure": "a calculated one from the Alexandria database"}, "values": {"mean_charges_e": {"Ag": 0.13, "In": 0.84, "Te": -0.49}, "mean_basin_volumes_Å3": {"Ag": 25.3, "In": 24.9, "Te": 41.7}}, "ground_state": {"method": "r²SCAN+rVV10", "program": "our DFT code", "energy_above_hull_meV_per_atom": 10, "magnetic_order": "none"}, "notes_on_the_results": {"notes": ["The remaining notes are on the crystal's structure and ground state.", "The crystal lies 10 meV per atom above another structure of this formula, a measured one (COD 1509412) in space group I-42d."]}, "run_times": {"this_property": ["Our DFT code, r²SCAN+rVV10 single point with Bader charges (4 atoms, 256 k-points): 26 s on 4 vCPUs (AMD EPYC)."]}}